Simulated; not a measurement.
{"formula": "KSb", "space_group": "P2_1/c", "property": "point defect", "of": {"defect": "Sn on Sb's site", "site": ["Sb", "4e", 0.3175, 0.1677, 0.6217]}, "method": {"name": "r²SCAN+rVV10 supercell at one k-point, searched from several starting structures in PBEsol, corrected for its size, and set against HSE06's band edges", "program": "VASP 6.6.1, with our DFT code for the band edges and the permittivity, and pydefect 0.10.1 for the correction", "known_error": "Twenty-four acceptors' levels were 0.26 eV from measured ones on average, and mostly too deep; formation energies were 0.5 eV off for Schottky and Frenkel pairs, nearly all in halides, and a like calculation of neutral oxygen vacancies was 0.8 eV off."}, "notes": ["The remaining notes are on the crystal's structure and ground state.", "Without spin–orbit coupling, a narrow gap in r²SCAN+rVV10 of a compound of Sb, Te, Hg or Tl can be too wide as well as too narrow."], "caution": "Some of these results are doubtful; see the notes after them.", "values": {"host_band_gap_eV": 1.23, "stable_charges": [1, 0, -1], "transition_levels": [{"charges": "+1/0", "above_valence_band_eV": 0.01, "below_conduction_band_eV": 1.22}, {"charges": "0/-1", "above_valence_band_eV": 0.74, "below_conduction_band_eV": 0.49}], "formation_energy_with_fermi_level_at_valence_band_top_eV": {"+1": 0.53, "0": 0.53, "-1": 1.27}, "formation_energy_with_fermi_level_in_mid_gap_eV": 0.53, "growth_for_these_energies": {"favours_the_defect": "most", "chemical_potentials_from_elements_at_0_K_eV": {"Sn": -0.23, "Sb": -0.44}, "in_equilibrium_with": ["solid K₂SnSb (structure by analogy)"]}, "unpaired_electrons": {"+1": 0, "0": 1, "-1": 0}, "capture_of_a_carrier": {"charge_before": -1, "captures": "hole", "zero_phonon_line_eV": 0.74, "relaxation_energy_eV": 0.14, "mean_phonon_energy_meV": null, "huang_rhys_factor": null, "classical_barrier_to_nonradiative_capture_eV": null, "emission_peak_if_radiative_eV": 0.6, "emission_width_at_300_K_eV": 0.2}}, "structure": {"cell": {"a": 7.149, "b": 6.932, "c": 13.352, "beta": 115.02}, "sites": [["K", "4e", 0.2205, 0.0992, 0.3313], ["K", "4e", 0.2403, 0.6675, 0.5325], ["Sb", "4e", 0.3175, 0.1677, 0.6217], ["Sb", "4e", 0.3207, 0.5995, 0.2869]], "relaxed_in": "r²SCAN+rVV10", "starting_structure": "a measured one from the Crystallography Open Database"}, "ground_state": {"method": "r²SCAN+rVV10", "program": "our DFT code", "energy_above_hull_meV_per_atom": 0, "magnetic_order": "none"}, "notes_on_the_results": {"notes": ["Charges from +1 to −1 were calculated, in a supercell of 48 atoms whose images lie 10.0 Å apart. There, at one mean-value k-point, away from Γ, VASP relaxed nine defect structures with PBEsol, and then, with r²SCAN+rVV10, the best at each charge that the defect held. A relaxation stops, often at its first step in the second functional, once it is predicted to gain under 4 meV more in the first or 8 meV in the second, and that gain is counted. One that runs out of steps may have up to 50 meV left. The size correction (after Kumagai and Oba) uses a static permittivity of 8.4 to 12.5 by axis. Of two sites it is on the one that is lowest at a charge of −1, by 0.08 eV in PBEsol. Its other charges were started only there, and on another site its levels may differ.", "Aligned by the mean electrostatic potential, HSE06's valence-band top lies 0.18 eV below r²SCAN+rVV10's, and its conduction-band bottom 0.12 eV above r²SCAN+rVV10's, whose gap is 0.93 eV with the supercell's settings. These values leave out spin–orbit coupling, which narrows the ground state's gap by 0.03 eV. Unless it is said below, a deep level stays put while those edges move, so its depth changes by that edge's shift.", "At a charge of −1, it has 2 Sb at 2.88 to 2.91 Å, where Sb had 2 Sb at 2.86 Å. At a charge of 0, with one unpaired electron and 51% of the atoms' spin on one Sn, it has 2 Sb at 2.88 Å, where Sb had 2 Sb at 2.86 Å. At a charge of +1, it has 2 Sb at 2.84 Å, where Sb had 2 Sb at 2.86 Å.", "At a charge of −1 the defect can capture a hole from the valence-band top, which frees 0.74 eV. The atoms then move, by 2.2 amu^½ Å in mass-weighted distance, and give 0.14 eV to phonons, so the emission peaks at 0.60 eV. Of that relaxation, 0.07 eV is the correction for the cell's size, mostly for the ions' polarisation beyond it. The motion and its forces are only those within the cell. They relax too little within the cell for the phonons' energy to be told from noise, but by a classical estimate the band is 0.20 eV wide at half its height at 300 K. As it came, that energy is 13 meV, for a Huang–Rhys factor of 10.6, which is only for information. The two states' parabolas cross 0.65 eV up, which is the classical barrier to capture without light. Any error in HSE06's gap passes into these energies. With so little relaxation the barrier can't be told from noise either. In our tests in GaN, this method's emission peaks were 0.15 to 0.9 eV too low.", "The level (+1/0) lies inside r²SCAN's own valence band, and would leave the gap if it moved with that edge to HSE06's. The level (+1/0) lies so near the valence-band top that the charge +1 may not be stable. Only the nearest neighbours are listed, so longer bonds may be left out.", "The remaining notes are on the crystal's structure and ground state.", "Learned potentials relaxed some other structures of this formula and put them higher, and DFT didn't calculate them, so one may still be lower."]}, "run_times": {"this_property": ["Our DFT code, r²SCAN single point (16 atoms, 18 k-points): 23 s on 4 vCPUs (Intel Xeon).", "Our DFT code, r²SCAN single point (16 atoms, 72 k-points): 11 s on 16 vCPUs (AMD EPYC).", "Our DFT code, r²SCAN single point with band energies, 3 runs (16 atoms, 48 k-points): from 7 s (bands at 33 k-points) to 18 s (bands at 91 k-points) on 16 vCPUs (AMD EPYC), summing to 34 s.", "Our DFT code, HSE06 single point with band energies (16 atoms, 24 k-points, bands at 4 k-points): 3.6 min on 32 vCPUs (AMD EPYC).", "Our DFT code, r²SCAN single point with band energies (16 atoms, 36 k-points, bands at 4 k-points): 18 s on 4 vCPUs (AMD EPYC).", "Our DFT code, r²SCAN DFPT Γ-point phonons, permittivity and Born charges with their ground state (16 atoms, 48 k-points, further k-points of its own for the field's response): 3.0 min on 16 vCPUs (AMD EPYC).", "pydefect, finite-size charge corrections, 10 runs: 2 to 3 s each on 4 vCPUs (AMD EPYC), summing to 24 s.", "Its runs, timed or not, include those on the perfect crystal, and any on an element, but not those behind its hull of competing phases."]}}